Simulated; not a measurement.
{"formula": "NaAg2NpCl8", "space_group": "P-1", "property": "relaxed structure and formation energy", "method": {"name": "r²SCAN+rVV10", "program": "dft", "known_error": "On compounds of Pa to Cm in our tests, with or without rVV10, it missed over 50 measured formation enthalpies by 0.07 to 0.08 eV per atom and 147 volumes by 2.2% on average."}, "notes": ["A learned potential took the relaxation's first steps, and DFT finished it. No distortion of lower symmetry was looked for, except any that an order of spins or orbitals brings, so the crystal may be unstable against one.", "The values with spin–orbit coupling rest on a further run, with no atom moved and the spins started along c. All the others leave it out. With Pa to Cm we haven't tested the coupling's effect on the formation energy against measurement, and it can differ much between functionals and between programs.", "The hull is built from a list of measured and predicted phases of these elements, in the same method. Most of those were relaxed by a learned potential and then loosely by DFT, which in a few left the potential's cell as it was.", "In our tests the cohesive energies of 22 transition metals missed by 0.4 eV per atom on average, and a compound carries its elements' errors in proportion.", "In our tests the cohesive energies of Th to Cm missed by up to 1 eV per atom.", "The states at the Fermi level are averaged over about 0.1 eV.", "A label such as Cl1 counts that element's sites, in the structure's order.", "The formation energy is relative to bcc Na, fcc Ag, α-Np and Cl₂ molecules.", "Our list of phases has no other structure of this formula, so none was compared.", "A partly filled 5f shell has several states in r²SCAN, and a calculation can end in one that is up to 0.1 eV per atom above the lowest, with another gap and another ranking of the magnetic orders.", "The moments on neptunium are the spins alone, without the orbital moment, which opposes the spin and is usually as large or larger. The real moments on neptunium, and their order, may be quite different, or they may vanish.", "Neptunium has no stable isotope, so this crystal is radioactive.", "Without a U, r²SCAN+rVV10 can turn an insulating oxide or halide with moments into a metal.", "r²SCAN+rVV10 can give a metal moments that are too large, or that the real one lacks, and can choose the wrong order."], "caution": "Some of these results are doubtful; see the notes after them.", "values": {"formation_energy_eV_per_atom": -1.485, "energy_above_hull_meV_per_atom": 59, "cohesive_energy_eV_per_atom": 3.39, "band_gap_eV": 0.0, "states_at_fermi_level_per_eV_per_atom": 0.28, "unenhanced_sommerfeld_coefficient_mJ_per_K2_per_mol_of_atoms": 0.65, "density_g_per_cm3": 4.07, "volume_Å3_per_atom": 25.79, "magnetic_order": "ferromagnetic", "kind_of_order_is_decided_in_this_method": false, "net_moment_μB_per_formula_unit": 2.0, "formation_energy_with_spin_orbit_eV_per_atom": -1.484, "band_gap_with_spin_orbit_eV": 0.0, "states_at_fermi_level_with_spin_orbit_per_eV_per_atom": 0.31, "dimensions_of_bonding": 3, "is_polar": false, "nearest_neighbours_Å": {"Ag–Cl": 2.41, "Np–Cl": 2.57, "Na–Cl": 2.78}, "neighbours": {"Na": "6 Cl (2 at 2.78, 2 at 2.80 and 2 at 2.97 Å) [NaCl₆ octahedron, angles 75 to 105°]", "Ag": "5 Cl (4 at 2.41 to 2.85 and 1 at 3.24 Å) [1 more Cl at 3.49 Å]", "Np": "6 Cl (2 at 2.57, 2 at 2.59 and 2 at 2.63 Å) [NpCl₆ octahedron, angles 85 to 95°]", "Cl1": "1 Np at 2.63 Å, 1 Ag at 2.85 Å and 1 Na at 2.97 Å", "Cl2": "1 Np at 2.57 Å, 1 Na at 2.80 Å and 1 Ag at 3.24 Å", "Cl3": "1 Ag at 2.45 Å and 1 Np at 2.59 Å", "Cl4": "2 Ag at 2.41 and 2.60 Å and 1 Na at 2.78 Å"}, "shortest_distances_of_other_pairs_Å": {"Ag–Ag": 3.3, "Ag–Np": 3.69, "Na–Ag": 3.74}, "lowest_mixture_of_other_formulas": [{"formula": "Na2NpCl6", "space_group": "P4_2/mnm", "share_of_atoms": 0.375, "formation_energy_eV_per_atom": -2.19, "structure_is_from": "Alexandria"}, {"formula": "Ag3Cl5", "space_group": "C2/m", "share_of_atoms": 0.222, "formation_energy_eV_per_atom": -0.621, "structure_is_by_analogy": true}, {"formula": "NpCl4", "space_group": "I4_1/a", "share_of_atoms": 0.208, "formation_energy_eV_per_atom": -2.186, "structure_is_by_analogy": true}, {"formula": "Ag3Cl4", "space_group": "P-1", "share_of_atoms": 0.194, "formation_energy_eV_per_atom": -0.66, "structure_is_by_analogy": true}], "energy_above_that_mixture_meV_per_atom": 59}, "structure": {"cell": {"a": 6.334, "b": 6.384, "c": 8.395, "alpha": 109.59, "beta": 89.25, "gamma": 103.96}, "sites": [["Na", "1a", 0, 0, 0], ["Ag", "2i", 0.5275, 0.7077, 0.1856], ["Np", "1b", 0, 0, 0.5], ["Cl", "2i", 0.0821, 0.7265, 0.2061], ["Cl", "2i", 0.1321, 0.7903, 0.6776], ["Cl", "2i", 0.3957, 0.2467, 0.5176], ["Cl", "2i", 0.4274, 0.2627, 0.092]], "relaxed_in": "r²SCAN+rVV10", "before_relaxation": {"source": "a calculated one from the Alexandria database", "space_group": "P-1", "cell": {"a": 6.647, "b": 6.897, "c": 8.506, "alpha": 103.39, "beta": 90.57, "gamma": 101.27}, "sites": [["Na", "1a", 0, 0, 0], ["Ag", "2i", 0.4625, 0.6327, 0.1813], ["Np", "1b", 0, 0, 0.5], ["Cl", "2i", 0.116, 0.7756, 0.2448], ["Cl", "2i", 0.1272, 0.7984, 0.6768], ["Cl", "2i", 0.3495, 0.2408, 0.5359], ["Cl", "2i", 0.3754, 0.2479, 0.0611]]}}, "notes_on_the_results": {"notes": ["The crystal's relaxation moved far from the starting structure.", "Through its 6 Cl, Na shares edges with 2 Ag and 2 Np, and corners with 4 Ag. Through its 5 Cl, Ag shares edges with 1 Na, 1 Ag and 1 Np, and corners with 2 Na and 1 Np. Through its 6 Cl, Np shares edges with 2 Na and 2 Ag, and corners with 2 Ag.", "The NpCl₄ in the mixture lies 5 meV per atom below a measured form, which is in space group I4_1/amd (COD 4031207).", "The magnetic order is undecided, since the lowest states are too close to rank with confidence.", "Its Fermi level lies about 0.3 eV below a gap of about 1.2 eV, with 1 hole between them for every 12 atoms. r²SCAN puts the filled 5f levels of neptunium too high and the empty ones too low, which can close a gap, and then makes its magnetic order unreliable."]}, "run_times": {"relaxation_and_ground_state": ["The learned potential PET-OMat, first guess at the structure, which DFT may not use (12 atoms): 25 s on 4 vCPUs (Intel Xeon).", "r²SCAN+rVV10 single point, 32 runs: from 11 s (12 atoms, 75 k-points, light settings) to 7.3 min (24 atoms, 36 k-points, spin-polarised, light settings) on 16 vCPUs, summing to 74 min.", "r²SCAN+rVV10 relaxation, with its SCF unconverged (12 atoms, 64 k-points, spin-polarised, 1 step): 3.5 min on 16 vCPUs (Intel Xeon).", "r²SCAN+rVV10 relaxation (12 atoms, 64 k-points, spin-polarised, 13 steps): 13 min on 32 vCPUs (Intel Xeon).", "r²SCAN+rVV10 relaxation (12 atoms, 144 k-points, spin-polarised, 2 steps): 3.4 min on 16 vCPUs (Intel Xeon).", "r²SCAN+rVV10 single point with band energies, 3 runs (12 atoms, 320 k-points, spin-polarised): from 3.2 min (bands at 30 k-points) to 6.6 min (bands at 427 k-points) on 16 vCPUs, summing to 14 min.", "r²SCAN+rVV10 single point with density of states (12 atoms, 75 k-points, 600-point k-mesh for the density of states, spin-polarised): 3.2 min on 16 vCPUs (Intel Xeon).", "r²SCAN+rVV10+SOC single point with density of states (12 atoms, 75 k-points, 600-point k-mesh for the density of states): 18 min on 16 vCPUs (Intel Xeon).", "Together these used 38 vCPU-hours."]}}